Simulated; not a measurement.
{"formula": "Pd12Au3Sb", "space_group": "P4/mmm", "property": "electric field gradients and quadrupole couplings", "method": {"name": "r²SCAN", "program": "our DFT code", "known_error": "In our tests on 74 crystals, none a known magnet or with a U, 83 quadrupole couplings lay typically 10% from the measured ones, but small ones can be far off, and in four salts with nearly degenerate d orbitals Fe's Mössbauer splittings were mostly 1.6 to 3 times too large."}, "notes": ["The gradients are for atoms at rest. Vzz is the tensor's principal value of largest size. A coupling is the size of eQVzz/h, for the isotope's tabulated quadrupole moment Q (Stone, IAEA, INDC(NDS)-0833, 2021). A site's number counts its element's sites in the structure's order. The gradients are calculated with harder PAW data than usual, which can change the gradients at elements other than Au by about a tenth.", "Spin–orbit coupling is left out, which can move the gradients at and beside Au and Sb. In our tests it moved some heavy elements' by next to nothing, and Bi's in Bi₂Se₃ by over half.", "The gradients are those of the magnetic state, whose order, uneven filling of the orbitals or slight distortion can give a site a gradient or an asymmetry that the structure's symmetry forbids. Where it makes a site's atoms differ, the largest is given. An NQR line leaves out the hyperfine field of that order, which would split it."], "caution": "Some of these results are doubtful; see the notes after them.", "structure": {"cell": {"a": 4.007, "c": 15.634}, "sites": [["Pd", "1a", 0, 0, 0], ["Pd", "1b", 0, 0, 0.5], ["Pd", "2g", 0, 0, 0.2491], ["Pd", "4i", 0, 0.5, 0.1245], ["Pd", "4i", 0, 0.5, 0.376], ["Au", "1c", 0.5, 0.5, 0], ["Au", "2h", 0.5, 0.5, 0.2493], ["Sb", "1d", 0.5, 0.5, 0.5]], "relaxed_in": "r²SCAN", "starting_structure": "a calculated one from the Alexandria database"}, "values": {"sites": {"Pd1": {"Vzz_1e21_V_per_m2": 3.81, "asymmetry": 0.0, "isotope": "105Pd", "quadrupole_coupling_size_MHz": 60.7, "highest_NQR_line_MHz": 18.2}, "Pd2": {"Vzz_1e21_V_per_m2": -7.62, "asymmetry": 0.0, "isotope": "105Pd", "quadrupole_coupling_size_MHz": 122, "highest_NQR_line_MHz": 36.5}, "Pd3": {"Vzz_1e21_V_per_m2": 3.24, "asymmetry": 0.0, "isotope": "105Pd", "quadrupole_coupling_size_MHz": 51.7, "highest_NQR_line_MHz": 15.5}, "Pd4": {"Vzz_1e21_V_per_m2": 2.84, "asymmetry": 0.43, "isotope": "105Pd", "quadrupole_coupling_size_MHz": 45.4, "highest_NQR_line_MHz": 13.2}, "Pd5": {"Vzz_1e21_V_per_m2": -4.63, "asymmetry": 0.43, "isotope": "105Pd", "quadrupole_coupling_size_MHz": 73.9, "highest_NQR_line_MHz": 21.4}, "Sb": {"Vzz_1e21_V_per_m2": -4.01, "asymmetry": 0.0, "isotope": "121Sb", "quadrupole_coupling_size_MHz": 52.6, "highest_NQR_line_MHz": 15.8}}}, "ground_state": {"method": "r²SCAN", "program": "our DFT code", "energy_above_hull_meV_per_atom": 17, "magnetic_order": "ferromagnetic", "kind_of_order_is_decided_in_this_method": false}, "notes_on_the_results": {"notes": ["At Au1, a coarser mesh of k-points changes the gradient by 11%.", "By Löwdin's projections, Au1's d orbitals hold 9.71 electrons, and dxy + dx²−y² − (dxz + dyz)/2 − dz² is 0.00, with z along the axis of Vzz; Au2's d orbitals hold 9.71 electrons, and dxy + dx²−y² − (dxz + dyz)/2 − dz² is 0.00, with z along the axis of Vzz. These counts move charge from anions to cations, so they compare only between sites with like neighbours, and to about 0.03 electron. A positive imbalance makes Vzz more positive, but uneven p orbitals, which aren't counted, often outweigh it.", "The gradient at Pd1, Pd2, Pd3, Pd4 and Pd5 is what is left of large parts that cancel. In our repeats of gradients over 0.3 × 10²¹ V/m² that passed our other checks, our DFT code's and VASP's sizes differed by over a quarter at 3 of 36 sites of Pd and 12 of 55 of Pt.", "At Pd1, Pd2, Pd3, Pd4, Pd5 and Sb, a coarser mesh of k-points may change the gradient by up to a quarter, or by 0.04 × 10²¹ V/m² where it is small.", "The remaining notes are on the crystal's structure and ground state.", "The magnetic order is undecided, since the lowest states are too close to rank with confidence. DFT often gives a metal weak moments that the real one lacks, so this one's may not be real."]}, "run_times": {"this_property": ["Our DFT code, r²SCAN single point with electric field gradients, 2 runs (16 atoms, spin-polarised, 800 eV cutoff): 1.8 min (392 k-points) and 3.8 min (726 k-points) on 16 vCPUs.", "Our DFT code, r²SCAN single point (16 atoms, 864 k-points, spin-polarised): 75 s on 16 vCPUs (AMD EPYC).", "Together these used 1.8 vCPU-hours."]}}